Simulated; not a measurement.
{"formula": "Hf2InC", "space_group": "P6_3/mmc", "property": "Bader charges", "method": {"name": "r²SCAN, with Bader's analysis of the density", "program": "our DFT code", "known_error": "In our tests on over 100 crystals, our DFT code's and VASP's mean charges of an element differed by 0.01 e in the median, and by about 0.3 e at most, in perchlorates, where our DFT code's match a calculation with all the electrons."}, "notes": ["A Bader charge is not an oxidation state: in a salt it's usually smaller, and in an alloy it also counts how the atoms share the space.", "Our own script averages the atoms' charges, and gives any maximum of the density on a bond between two like atoms of a non-metal or metalloid to those atoms.", "Electrons between the atoms, as in an electride, count as an atom's unless the density has a maximum there.", "The values leave out spin–orbit coupling."], "values": {"mean_charges_e": {"Hf": 1.62, "In": -0.93, "C": -2.31}, "mean_basin_volumes_Å3": {"Hf": 14.2, "In": 27.6, "C": 14.2}}, "structure": {"cell": {"a": 3.315, "c": 14.784}, "sites": [["Hf", "4f", "1/3", "2/3", 0.5825], ["In", "2c", "1/3", "2/3", 0.25], ["C", "2a", 0, 0, 0]], "relaxed_in": "r²SCAN", "starting_structure": "a calculated one from the Materials Project"}, "ground_state": {"method": "r²SCAN", "program": "our DFT code", "energy_above_hull_meV_per_atom": 0, "magnetic_order": "none"}, "run_times": {"this_property": ["Our DFT code, r²SCAN single point with Bader charges (8 atoms, 900 k-points): 14 s on 4 vCPUs (AMD EPYC)."]}}